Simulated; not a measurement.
{"formula": "Ca8AuSn2", "space_group": "C2/m", "property": "relaxed structure and formation energy", "method": {"name": "r²SCAN", "program": "dft", "known_error": "On alloys and other crystals with few anions or none in our tests, it missed measured formation enthalpies by 0.05 eV per atom and volumes by 1.5% on average. Its competing phases and elements may have used any of our builds. Put on one zero, their energies agreed within 0.13 meV per atom in nine of ten, but about one magnetic run in fifty ended in another state."}, "notes": ["A learned potential took the relaxation's first steps, and DFT finished it. No distortion of lower symmetry was looked for, except any that an order of spins or orbitals brings, so the crystal may be unstable against one.", "The values with spin–orbit coupling rest on a further run, with no atom moved and the spins started along c. All the others leave it out.", "The hull is built from a list of measured and predicted phases of these elements, in the same method. Most of those were relaxed by a learned potential and then loosely by DFT, which in a few left the potential's cell as it was.", "In our tests the cohesive energies of 22 transition metals missed by 0.4 eV per atom on average, and a compound carries its elements' errors in proportion.", "The states at the Fermi level are averaged over about 0.1 eV.", "A label such as Ca1 counts that element's sites, in the structure's order.", "The formation energy is relative to fcc Ca, fcc Au and grey Sn.", "Our list of phases has no other structure of this formula, so none was compared.", "r²SCAN puts grey tin, the reference for Sn, about 0.1 eV per atom too far below white tin, the metal (against the real difference in Mehl et al., arXiv:2010.07168). So a metal's formation energy can be about 0.1 eV too high for each Sn atom, as our fit to measured intermetallics also finds, with a wide scatter. That changes its energy above the hull only where elemental Sn is a competing phase."], "caution": "Some of these results are doubtful; see the notes after them.", "structure": {"cell": {"a": 19.297, "b": 5.281, "c": 7.252, "beta": 107.41}, "sites": [["Ca", "4i", 0.0933, 0, 0.4283], ["Ca", "4i", 0.1529, 0, 0.9534], ["Ca", "4i", 0.2904, 0, 0.7038], ["Ca", "4i", 0.474, 0, 0.2044], ["Au", "2a", 0, 0, 0], ["Sn", "4i", 0.3144, 0, 0.2875]], "relaxed_in": "r²SCAN", "before_relaxation": {"source": "a calculated one from the Alexandria database", "space_group": "C2/m", "cell": {"a": 19.187, "b": 5.311, "c": 7.308, "beta": 107.87}, "sites": [["Ca", "4i", 0.0953, 0, 0.4303], ["Ca", "4i", 0.1538, 0, 0.9505], ["Ca", "4i", 0.2931, 0, 0.7072], ["Ca", "4i", 0.475, 0, 0.2091], ["Au", "2a", 0, 0, 0], ["Sn", "4i", 0.3143, 0, 0.2898]]}}, "values": {"formation_energy_eV_per_atom": -0.55, "energy_above_hull_meV_per_atom": 50, "cohesive_energy_eV_per_atom": 2.97, "band_gap_eV": 0.0, "states_at_fermi_level_per_eV_per_atom": 0.4, "unenhanced_sommerfeld_coefficient_mJ_per_K2_per_mol_of_atoms": 0.93, "density_g_per_cm3": 3.56, "volume_Å3_per_atom": 32.05, "magnetic_order": "ferromagnetic", "kind_of_order_is_decided_in_this_method": false, "net_moment_μB_per_formula_unit": 1.0, "formation_energy_with_spin_orbit_eV_per_atom": -0.555, "band_gap_with_spin_orbit_eV": 0.0, "states_at_fermi_level_with_spin_orbit_per_eV_per_atom": 0.39, "dimensions_of_bonding": 3, "is_polar": false, "nearest_neighbours_Å": {"Ca–Au": 3.07, "Ca–Sn": 3.19}, "neighbours": {"Ca1": "1 Au at 3.09 Å, 2 Sn at 3.49 Å and 8 Ca at 3.56 to 4.04 Å", "Ca2": "1 Au at 3.07 Å, 3 Sn at 3.33 Å and 7 Ca at 3.55 to 3.94 Å", "Ca3": "3 Sn (1 at 3.19 and 2 at 3.34 Å) and 8 Ca at 3.57 to 3.92 Å", "Ca4": "2 Au at 3.14 Å, 1 Sn at 3.31 Å and 5 Ca (1 at 3.40, 2 at 3.55 and 2 at 3.56 Å)", "Au": "8 Ca (2 at 3.07, 2 at 3.09 and 4 at 3.14 Å) [cube]", "Sn": "9 Ca at 3.19 to 3.49 Å [1 more Ca at 4.12 Å]"}, "lowest_mixture_of_other_formulas": [{"formula": "Ca2Sn", "space_group": "Pnma", "share_of_atoms": 0.545, "formation_energy_eV_per_atom": -0.766, "structure_is_from": "the Materials Project"}, {"formula": "Ca5Au2", "space_group": "C2/c", "share_of_atoms": 0.318, "formation_energy_eV_per_atom": -0.573, "structure_is_from": "the Materials Project"}, {"formula": "Ca", "share_of_atoms": 0.136}], "energy_above_that_mixture_meV_per_atom": 50}, "notes_on_the_results": {"notes": ["The magnetic order is undecided, since the lowest states are too close to rank with confidence. DFT often gives a metal weak moments that the real one lacks, so this one's may not be real."]}, "run_times": {"relaxation_and_ground_state": ["The learned potential PET-MAD, first guess at the structure, which DFT may not use (11 atoms): 12 s on 4 vCPUs (Intel Xeon).", "r²SCAN single point, 2 runs (11 atoms): 14 s (120 k-points, light settings) and 38 s (36 k-points, spin-polarised) on 4 vCPUs (AMD EPYC).", "r²SCAN single point, 10 runs: from 12 s (11 atoms, 240 k-points) to 52 s (11 atoms, 120 k-points, spin-polarised, light settings) on 16 vCPUs (AMD EPYC), summing to 5.4 min.", "r²SCAN relaxation, 2 runs (11 atoms, 135 k-points): 19 s (5 steps) and 49 s (spin-polarised, 6 steps) on 16 vCPUs (AMD EPYC).", "r²SCAN single point with band energies (11 atoms, 240 k-points, bands at 204 k-points, spin-polarised): 68 s on 16 vCPUs (AMD EPYC).", "r²SCAN single point with density of states (11 atoms, 64 k-points, 512-point k-mesh for the density of states, spin-polarised): 25 s on 16 vCPUs (AMD EPYC).", "r²SCAN+SOC single point with density of states (11 atoms, 64 k-points, 512-point k-mesh for the density of states): 1.7 min on 16 vCPUs (AMD EPYC).", "Together these used 2.7 vCPU-hours."]}}